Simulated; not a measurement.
{"formula": "C10H7F2MnO2", "space_group": "P-1", "property": "effective masses", "method": {"name": "r²SCAN+rVV10 without spin–orbit coupling or phonons, as the bare bands' conductivity masses, averaged over each edge's carriers at 300 K", "program": "The DFT code and BoltzTraP2 26.3.1"}, "notes": ["A carrier's mass is the harmonic mean over directions.", "The distance to the next band is the least at one k-point, among the states within 0.1 eV of the edge.", "A density-of-states mass gives the effective density of states at 300 K, and can lie under the conductivity mass where a band isn't parabolic.", "Values are capped at 50 mₑ. A heavier mass is only rough, and the interpolation's noise can make it far too light.", "Coordinates of k are in the reciprocal axes of the conventional cell.", "The remaining notes are on the crystal's structure and ground state.", "In a crystal of molecules, the gap in r²SCAN+rVV10 was typically 35 to 45% narrower than by G₀W₀ in our tests."], "caution": "Some of these results are doubtful; see the notes after them.", "values": {"electron_mass_mₑ": 3.4, "electron_masses_by_direction_mₑ": {"at 9° from [11−1]": 1.4, "at 13° from [1−10]": 9.9, "at 14° from [111]": 22}, "electron_density_of_states_mass_mₑ": 5.0, "effective_density_of_conduction_states_at_300_K_per_cm3": 2.8e+20, "conduction_bottom_at": "zone-boundary point k = (−0.5, 0.5, 0.5)", "distance_to_the_next_conduction_band_eV": 0.06, "hole_mass_mₑ": 33, "hole_masses_by_direction_mₑ": {"at 9° from [011]": 13, "at 10° from the normal to the bc plane": "over 50", "at 9° from [01−1]": "over 50"}, "hole_density_of_states_mass_mₑ": 18, "effective_density_of_valence_states_at_300_K_per_cm3": 1.9e+21, "valence_top_at": "zone-boundary point k = (0, 0, 0.5)", "distance_to_the_next_valence_band_eV": 0.0}, "structure": {"cell": {"a": 6.621, "b": 7.925, "c": 8.937, "alpha": 88.29, "beta": 97.58, "gamma": 105.08}, "sites": [["Mn", "2i", 0.2256, 0.1893, 0.2395], ["H", "2i", 0.0666, 0.4861, 0.1504], ["H", "2i", 0.0829, 0.2594, 0.934], ["H", "2i", 0.3352, 0.0219, 0.5072], ["H", "2i", 0.3283, 0.6409, 0.7631], ["H", "2i", 0.4298, 0.5456, 0.3361], ["H", "2i", 0.4575, 0.1843, -0.0126], ["H", "2i", 0.5151, 0.2356, 0.4833], ["C", "2i", 0.0482, 0.9051, 0.7811], ["C", "2i", 0.0597, 0.2852, 0.5256], ["C", "2i", 0.183, 0.2266, 0.4501], ["C", "2i", 0.1964, 0.4305, 0.1392], ["C", "2i", 0.2055, 0.3114, 0.025], ["C", "2i", 0.2722, 0.9816, 0.2228], ["C", "2i", 0.3545, 0.1541, 0.4645], ["C", "2i", 0.3895, 0.4628, 0.2372], ["C", "2i", 0.4034, 0.2713, 0.0537], ["C", "2i", 0.4829, 0.6352, 0.815], ["O", "2i", 0.2294, 0.9609, 0.7977], ["O", "2i", 0.3053, 0.8472, 0.2083], ["F", "2i", 0.0865, 0.3106, 0.675], ["F", "2i", 0.1127, 0.6658, 0.5335]], "relaxed_in": "r²SCAN+rVV10", "starting_structure": "a measured one from the Crystallography Open Database"}, "ground_state": {"method": "r²SCAN+rVV10", "program": "dft", "energy_above_hull_meV_per_atom": 432, "magnetic_order": "none"}, "notes_on_the_results": {"notes": ["Holes, whose edge lies at the zone-boundary point k = (0, 0, 0.5): 13.1 mₑ at 9° from [011], 94 at 10° from the normal to the bc plane and 250 at 9° from [01−1], with a harmonic mean of 32.9. Their density-of-states mass, with all bands and valleys, is 18.0 mₑ. At the edge's own wavevector, the next band lies 0.08 eV lower. Among the states within 0.1 eV of the edge, that vertical distance falls to zero.", "HSE06 puts the valence top at zone-boundary point k = (0, 0.5, 0), so the holes' masses may differ from these.", "The remaining notes are on the crystal's structure and ground state.", "Its volume ends 5% smaller than in the measured structure from which it began. The calculation leaves out thermal and zero-point expansion."], "on_the_method": {"known_error": "We have no test on crystals of molecules or on bands as narrow as its electrons' and holes', whose masses depend strongly on the functional, and whose real carriers often hop as small polarons."}}, "run_times": {"this_property": ["r²SCAN+rVV10 single point with band energies, 6 runs (44 atoms, 24 k-points): from 6 s (bands at 1 k-point) to 70 s (bands at 320 k-points) on 16 vCPUs, summing to 4.4 min.", "BoltzTraP2, band interpolation and Boltzmann transport (44 atoms, 6 bands, 602 irreducible k-points): 7 s on 4 vCPUs (AMD EPYC).", "Together these used 71 vCPU-minutes."]}}